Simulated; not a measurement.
{"material": "amorphous Fe₆₃B₁₄Co₁₃Ta₁₀", "nominal_atomic_percent": {"B": 14.0, "Co": 13.0, "Fe": 63.0, "Ta": 10.0}, "how_its_cells_were_made": "The learned potential PET-OMat-S 1.0 cooled 4 melts of about 100 atoms (starting temperature 3900 to 4200 K) at 110 to 120 K/ps, with its pressure corrected to DFT's, to 45% of their starting temperature, and then to 300 K in a few ps. VASP, in r²SCAN at one k-point, with collinear spin from a ferromagnetic start, then relaxed each glass's atoms and volume at 0 K. So fast a quench leaves more disorder than a real glass has, and the composition may really crystallise or unmix.", "cell": "Number 2 of 4. One cell's values scatter about the glass's.", "atoms_in_the_cell": {"B": 15, "Co": 13, "Fe": 64, "Ta": 10}, "structure": {"method": "A learned potential's quench, relaxed in r²SCAN by VASP.", "cubic_cell_side_angstrom": 10.506, "positions_angstrom": {"B": [[3.37, 6.58, 4.89], [7.85, 4.72, 2.36], [2.55, 8.53, 0.37], [0.66, 9.01, 3.73], [2.17, 5.77, 5.89], [6.58, 2.62, 6.93], [7.69, 7.37, 0.27], [2.53, 1.68, 2.52], [9.68, 1.52, 3.68], [2.68, 5.84, 1.75], [6.15, 6.97, 3.41], [7.66, 3.43, 10.07], [3.29, 8.34, 6.77], [3.99, 9.26, 0.95], [9.6, 9.26, 9.01]], "Co": [[5.25, 4.16, 7.25], [3.62, 8.38, 8.9], [3.32, 1.85, 4.64], [7.77, 8.1, 2.42], [5.82, 7.11, 9.6], [2.02, 1.69, 6.79], [1.47, 1.93, 9.23], [5.95, 4.44, 9.65], [9.0, 3.8, 0.98], [5.69, 9.78, 8.93], [10.24, 0.27, 0.17], [2.25, 4.27, 0.04], [5.69, 8.18, 7.17]], "Fe": [[10.43, 4.35, 9.68], [1.84, 5.79, 3.74], [7.95, 10.47, 8.9], [9.3, 5.68, 7.87], [6.62, 2.87, 1.25], [7.98, 0.7, 4.75], [0.53, 8.56, 1.37], [2.29, 0.09, 0.68], [8.79, 9.06, 0.47], [8.04, 6.19, 3.96], [6.58, 5.94, 7.76], [7.57, 4.46, 5.77], [5.79, 6.28, 5.34], [9.41, 2.87, 5.31], [10.4, 7.1, 3.23], [5.12, 0.22, 4.65], [0.71, 5.47, 1.41], [9.0, 1.54, 1.82], [7.43, 0.61, 0.51], [1.19, 9.16, 9.44], [6.24, 8.89, 0.53], [6.57, 0.43, 2.74], [7.94, 5.53, 9.9], [10.23, 8.2, 7.28], [8.42, 1.59, 7.09], [7.96, 3.77, 8.09], [2.07, 6.65, 10.25], [2.44, 10.1, 4.79], [6.44, 6.22, 1.5], [1.46, 3.75, 5.45], [3.72, 0.05, 2.72], [10.4, 0.45, 8.1], [4.11, 10.18, 6.83], [6.38, 0.41, 6.76], [4.24, 6.25, 3.1], [9.41, 8.35, 4.88], [8.04, 7.07, 6.36], [1.12, 2.06, 4.02], [7.9, 7.94, 8.72], [4.82, 2.37, 2.87], [9.19, 2.11, 9.56], [1.83, 9.7, 7.24], [4.42, 2.0, 6.79], [5.21, 8.7, 2.63], [3.51, 0.6, 9.02], [3.98, 6.45, 6.87], [1.77, 7.11, 7.73], [10.4, 3.05, 7.45], [1.54, 7.87, 5.31], [3.45, 2.2, 0.72], [8.37, 9.54, 6.82], [9.0, 6.25, 1.53], [9.2, 9.89, 2.94], [7.81, 2.91, 3.42], [6.07, 2.48, 4.99], [2.52, 8.19, 2.71], [4.15, 7.22, 0.82], [6.02, 4.6, 3.38], [2.5, 3.78, 2.75], [0.93, 0.2, 2.64], [4.01, 5.7, 9.08], [4.23, 8.4, 4.84], [3.79, 3.13, 8.99], [5.06, 0.51, 0.72]], "Ta": [[10.47, 0.14, 5.45], [0.75, 2.51, 1.14], [10.12, 7.06, 9.81], [6.86, 8.81, 4.77], [4.52, 4.49, 1.06], [3.92, 4.29, 5.07], [10.33, 5.81, 5.65], [6.08, 1.97, 9.09], [1.96, 4.51, 7.89], [10.11, 4.21, 3.3]]}}, "density": {"method": "The volume that VASP's r²SCAN gave after the learned potential's quench.", "known_error": "Against 31 measured amorphous metals it was 3% high on average, and its root-mean-square error in a change was 9%.", "g_per_cm3": 9.04}}